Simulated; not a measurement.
{"formula": "BaAl2Te2Se2", "space_group": "Cccm", "property": "relaxed structure and formation energy", "method": {"name": "r²SCAN+rVV10", "program": "dft", "known_error": "On compounds with a large volume per atom in our tests, it missed measured formation enthalpies by 0.06 eV per atom and volumes by 1.7% on average. Its competing phases and elements may have used any of our builds. Put on one zero, their energies agreed within 0.13 meV per atom in nine of ten, but about one magnetic run in fifty ended in another state."}, "notes": ["A learned potential took the relaxation's first steps, and DFT finished it. No distortion of lower symmetry was looked for, except any that an order of spins or orbitals brings, so the crystal may be unstable against one.", "The values with spin–orbit coupling rest on a further run, with no atom moved. All the others leave it out.", "The hull is built from a list of measured and predicted phases of these elements, in the same method. Most of those were relaxed by a learned potential and then loosely by DFT, which in a few left the potential's cell as it was.", "The formation energy is relative to bcc Ba, fcc Al, trigonal Te and trigonal Se.", "Our list of phases has no other structure of this formula, so none was compared.", "The gap in r²SCAN+rVV10 is typically 20 to 30% too narrow, by our tests."], "values": {"formation_energy_eV_per_atom": -1.264, "energy_above_hull_meV_per_atom": 25, "cohesive_energy_eV_per_atom": 4.14, "band_gap_eV": 2.46, "gap_is_direct": false, "least_direct_gap_eV": 2.89, "density_g_per_cm3": 4.46, "volume_Å3_per_atom": 32.15, "magnetic_order": "none", "formation_energy_with_spin_orbit_eV_per_atom": -1.258, "band_gap_with_spin_orbit_eV": 2.36, "least_direct_gap_with_spin_orbit_eV": 2.87, "dimensions_of_bonding": 3, "is_polar": false, "nearest_neighbours_Å": {"Al–Se": 2.4, "Al–Te": 2.6, "Ba–Te": 3.49}, "neighbours": {"Ba": "4 Te at 3.49 Å and 4 Se at 3.53 Å", "Al": "2 Se at 2.40 Å and 2 Te at 2.60 and 2.65 Å [AlSe₂Te₂ tetrahedron, angles 98 to 116°]", "Te": "2 Al at 2.60 and 2.65 Å (82° apart) and 2 Ba at 3.49 Å", "Se": "2 Al at 2.40 Å (78° apart) and 2 Ba at 3.53 Å"}, "shortest_distances_of_other_pairs_Å": {"Al–Al": 3.04}, "lowest_mixture_of_other_formulas": [{"formula": "BaAl2Se4", "space_group": "Cccm", "share_of_atoms": 0.5, "formation_energy_eV_per_atom": -1.517, "structure_is_from": "the Materials Project"}, {"formula": "BaAl2Te4", "space_group": "P4/nbm", "share_of_atoms": 0.5, "formation_energy_eV_per_atom": -1.061, "structure_is_from": "the Materials Project"}], "energy_above_that_mixture_meV_per_atom": 25}, "structure": {"cell": {"a": 6.497, "b": 11.754, "c": 11.789}, "sites": [["Ba", "4a", 0, 0, 0.25], ["Al", "8l", 0.0164, 0.2536, 0], ["Te", "8l", 0.2481, 0.9182, 0], ["Se", "8k", 0.25, 0.25, 0.1581]], "relaxed_in": "r²SCAN+rVV10", "before_relaxation": {"source": "a calculated one, made by putting other elements into a structure from the Materials Project or the Crystallography Open Database and relaxing it with the learned potential PET-OMat", "space_group": "Cccm", "cell": {"a": 6.534, "b": 11.971, "c": 12.083}, "sites": [["Ba", "4a", 0, 0, 0.25], ["Al", "8l", 0.0158, 0.2544, 0], ["Te", "8l", 0.245, 0.9175, 0], ["Se", "8k", 0.25, 0.25, 0.1555]]}}, "notes_on_the_results": {"notes": ["Through its 4 Te and 4 Se, Ba shares edges with 2 Ba and 4 Al, and corners with 4 Ba and 8 Al. Through its 2 Te and 2 Se, Al shares edges with 2 Ba and 2 Al, and corners with 4 Ba.", "No moments survive from a start with parallel spins.", "The band gap is indirect, from a point near k = (0, 0, 0.39) to the zone-boundary point k = (0, 1, 0). The least direct gap lies at the zone-boundary point k = (0, 1, 0). Here k is in the reciprocal axes of the conventional cell."]}, "run_times": {"relaxation_and_ground_state": ["The learned potential PET-MAD, first guess at the structure, which DFT may not use (14 atoms): 10 s on 4 vCPUs (Intel Xeon).", "r²SCAN+rVV10 single point, 3 runs (14 atoms): from 6 s (18 k-points) to 14 s (24 k-points, spin-polarised) on 4 vCPUs (AMD EPYC 9R45), summing to 30 s.", "r²SCAN+rVV10 relaxation (14 atoms, 24 k-points, 7 steps): 21 s on 4 vCPUs (Intel Xeon 6975P-C).", "r²SCAN+rVV10 single point with band energies (14 atoms, 24 k-points, bands at 51 k-points): 3 s on one H100 GPU.", "r²SCAN+rVV10 single point with band energies, 2 runs (14 atoms, 24 k-points): 6 s (bands at 8 k-points) and 18 s (bands at 16 k-points) on 4 vCPUs.", "r²SCAN+rVV10+SOC single point with band energies (14 atoms, 18 k-points, bands at 11 k-points): 37 s on 16 vCPUs (Intel Xeon).", "Together these used 16 vCPU-minutes and 3 s of an H100."]}}